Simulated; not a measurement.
{"formula": "KMnO4", "space_group": "Pnma", "property": "elastic stiffness", "method": {"name": "r²SCAN, from the stresses under strains of about 1% with the atoms relaxed, at 0 K", "program": "dft", "known_error": "In our tests of r²SCAN on semiconductors and insulators without moments, the bulk modulus was typically 6% from the measured one (167 crystals), and the shear modulus 4%, mostly too high (57)."}, "notes": ["The constants are the independent ones, in Voigt's notation, with x along a and y in the plane of a and b.", "The first three moduli are a polycrystal's, as Hill's means of Reuss's and Voigt's bounds, and they give the sound speeds and the Debye temperature. The hydrostatic bulk modulus is a single crystal's, in the limit of zero pressure. The minimum conductivity is Cahill's estimate of what vibrations alone would carry in the same solid fully disordered, at high temperature, and isn't the crystal's.", "An elastically stable crystal can still have unstable vibrations.", "The remaining notes are on the crystal's structure and ground state.", "The gap in r²SCAN is typically 20 to 30% too narrow, by our tests."], "caution": "Some of these results are doubtful; see the notes after them.", "values": {"bulk_modulus_GPa": 20.8, "shear_modulus_GPa": 7.0, "young_modulus_GPa": 18.8, "poisson_ratio": 0.35, "elastically_stable": true, "elastic_constants_GPa": {"C11": 33.9, "C12": 18.9, "C13": 13.4, "C22": 29.6, "C23": 8.9, "C33": 43.2, "C44": 1.7, "C55": 13.4, "C66": 7.9}, "density_g_per_cm3": 2.79, "hydrostatic_bulk_modulus_GPa": 20.6, "bulk_modulus_bounds_GPa": [20.6, 21.0], "shear_modulus_bounds_GPa": [5.0, 9.0], "universal_anisotropy_index": 4.0, "bulk_over_shear_modulus": 2.98, "young_moduli_along_x_y_z_GPa": [20.4, 19.0, 37.8], "linear_compressibilities_along_x_y_z_per_TPa": [11.2, 22.1, 15.1], "longitudinal_sound_speed_km_per_s": 3.28, "transverse_sound_speed_km_per_s": 1.58, "mean_sound_speed_km_per_s": 1.78, "debye_temperature_K": 212, "minimum_lattice_thermal_conductivity_W_per_m_K": 0.57}, "measured": ["Measured: density 2.7 g/cm³ (orthorhombic, 298 K).", "Measured: density 2.7 g/cm³ (given as specific gravity)."], "structure": {"cell": {"a": 9.041, "b": 5.645, "c": 7.362}, "sites": [["K", "4c", 0.1817, 0.25, 0.1571], ["Mn", "4c", 0.0625, 0.25, 0.6925], ["O", "4c", 0.1869, 0.25, 0.5394], ["O", "4c", 0.4025, 0.25, 0.8973], ["O", "8d", 0.081, 0.0192, 0.8164]], "relaxed_in": "r²SCAN", "starting_structure": "a measured one from the Crystallography Open Database"}, "ground_state": {"method": "r²SCAN", "program": "dft", "energy_above_hull_meV_per_atom": 25, "magnetic_order": "none"}, "notes_on_the_results": {"notes": ["The crystal is so anisotropic that its polycrystal's shear modulus, and what follows from that, is only a rough guide."]}, "run_times": {"this_property": ["r²SCAN relaxation in a fixed cell for the elastic constants, 7 runs (24 atoms, 48 k-points): from 12 s (3 steps) to 24 s (6 steps) on 16 vCPUs (AMD EPYC), summing to 2.3 min."]}}